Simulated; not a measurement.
{"formula": "Mn3Nb(PO4)4", "space_group": "P1", "property": "surface energy and band edges", "of": {"face": "(0 1 1)", "terminations": ["O, with Mn at 0.32 Å beneath it as cut", "O, with P at 0.12 Å beneath it as cut"]}, "method": {"name": "r²SCAN+U (U = 1.7 eV on Mn) on a slab", "program": "dft"}, "notes": ["The cut parts a slightly buckled plane of atoms, and a face that ends in the whole plane can have very different values.", "The cut breaks 10.5 Mn–O (2.03 to 2.40 Å) and 1.7 P–O (1.59 Å) bonds per nm², for the two new faces together.", "The slab's two sides differ, so its energy and stress are their means, and any pair of numbers is in the order of the terminations.", "With a U, the d or f electrons at a face may have several states, and no other was sought.", "The slab is bare and stoichiometric. A learned potential (PET-OMat) chose its cut.", "The remaining notes are on the crystal's structure and ground state.", "In our tests on oxides, the gap in r²SCAN with a U missed measured ones by 0.5 eV on average, and was about as often too wide as too narrow.", "r²SCAN+U can choose the wrong magnetic order, or give one to a crystal that really has none."], "caution": "Some of these results are doubtful; see the notes after them.", "structure": {"cell": {"a": 4.954, "b": 6.01, "c": 9.939, "alpha": 89.54, "beta": 88.68, "gamma": 89.56}, "sites": [["Mn", "1a", 0, 0, 0], ["Mn", "1a", 0.1394, 0.4854, 0.4407], ["Mn", "1a", 0.503, 0.4877, 0.947], ["Nb", "1a", 0.6326, 0.9805, 0.5071], ["P", "1a", 0.2264, 0.9862, 0.3189], ["P", "1a", 0.4768, 0.9753, 0.8244], ["P", "1a", 0.646, 0.4791, 0.6388], ["P", "1a", 0.9529, 0.4956, 0.1236], ["O", "1a", 0.2454, 0.9928, 0.1717], ["O", "1a", 0.2611, 0.4816, 0.0937], ["O", "1a", 0.3306, 0.176, 0.8851], ["O", "1a", 0.3362, 0.7682, 0.8848], ["O", "1a", 0.3493, 0.4816, 0.6138], ["O", "1a", 0.3779, 0.177, 0.3942], ["O", "1a", 0.3822, 0.79, 0.3907], ["O", "1a", 0.4153, 0.9756, 0.6646], ["O", "1a", 0.7264, 0.4797, 0.7839], ["O", "1a", 0.7779, 0.9769, 0.827], ["O", "1a", 0.7854, 0.2731, 0.5641], ["O", "1a", 0.7871, 0.6825, 0.5614], ["O", "1a", 0.8, 0.3051, 0.0514], ["O", "1a", 0.8178, 0.7048, 0.0668], ["O", "1a", 0.9228, 0.475, 0.2764], ["O", "1a", 0.9339, 0.9815, 0.3764]], "relaxed_in": "r²SCAN+U (U = 1.7 eV on Mn)", "starting_structure": "a calculated one from the Materials Project", "slab": {"atoms": 144, "thickness_A": 15.5, "surface_cell": {"a": 9.91, "b": 12.52, "gamma": 112.4}}}, "values": {"mean_surface_energy_J_per_m2": null, "ionisation_energy_eV": null, "electron_affinity_eV": null}, "ground_state": {"method": "r²SCAN+U", "program": "dft", "energy_above_hull_meV_per_atom": 69, "magnetic_order": "antiferromagnetic"}, "notes_on_the_results": {"notes": ["As cut, the slab has an electric field inside, from a polar cut or from charge that passes between its sides, and it wasn't relaxed. Another termination of this face needn't have one. Such a field tilts a slab's levels, and makes its energy depend on its thickness. So its figures are unreliable, and none is given as a value.", "The remaining notes are on the crystal's structure and ground state.", "The crystal's relaxation began in space group Pm with 24 atoms in the primitive cell, and didn't keep that symmetry."], "on_the_method": {"known_error": "None applies, since it gives no value."}}, "run_times": {"this_property": ["The learned potential PET-OMat, first guess at the structure, which DFT may not use (48 atoms): 20 s on 4 vCPUs (AMD EPYC).", "The learned potential PET-OMat, screening and relaxations of candidate slabs, 10 runs: from 8 s (at most 96 atoms) to 11 min (at most 200 atoms, 7 faces) on 16 vCPUs, summing to 49 min.", "r²SCAN+U single point, 27 runs (spin-polarised): from 53 s (48 atoms, 72 k-points) to 46 min (240 atoms, 9 k-points, cell with vacuum) on 16 vCPUs, summing to 6.0 h.", "r²SCAN+U single point, 6 runs (spin-polarised, cell with vacuum): from 17 min (144 atoms, 30 k-points) to 75 min (240 atoms, 30 k-points) on 32 vCPUs (Intel Xeon), summing to 3.8 h.", "r²SCAN+U relaxation in a fixed cell, 7 runs (spin-polarised): from 6.6 min (48 atoms, 72 k-points, 8 steps) to 36 min (240 atoms, 4 k-points, cell with vacuum, 11 steps) on 16 vCPUs (Intel Xeon), summing to 2.1 h.", "r²SCAN+U single point with band energies, 4 runs (spin-polarised): from 36 s (48 atoms, 40 k-points, bands at 1 k-point) to 35 min (240 atoms, 9 k-points, bands at 14 k-points, cell with vacuum) on 16 vCPUs, summing to 68 min.", "HSE06 single point with band energies (48 atoms, 18 k-points, bands at 1 k-point, spin-polarised): 1.9 min on 32 vCPUs (Intel Xeon).", "HSE06 single point, 2 runs (spin-polarised, cell with vacuum): 2.7 h (96 atoms, 6 k-points) and 4.4 h (144 atoms, 4 k-points) on 32 vCPUs (Intel Xeon).", "Together these used 510 vCPU-hours.", "These runs were for 8 cuts of its faces together."]}}